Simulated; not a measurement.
{"material": "amorphous HfSiO₄", "defect": "holes trapped by the film itself, singly and as a closed-shell pair", "method": "These results are calculated by density functional theory, in the hybrid HSE06 unless a key names another functional. The film is modelled by 6 periodic cells, with no surface, which were chosen from 8 for a low energy, a wide gap and few dangling bonds. First the learned potential PET-MAD-S 1.6 quenched them from the melt at about 70 K/ps, with springs to keep hot anions from pairing. r²SCAN then aged each by keeping whichever of over 100 local disturbances lowered it, and r²SCAN+rVV10 relaxed it to zero stress. Plain r²SCAN then relaxed its atoms once more. Each site is one cell, with the deepest trap that was found in it at each charge. A pair can lie elsewhere than a single carrier, or switch several bonds, so U needn't be one trap's. Our plane-wave PAW DFT code relaxed each charge at fixed volume and spin, first in r²SCAN (500 eV) from distorted starts and from the neighbouring charges' structures, and then in HSE06 (450 eV) from the best of those, at Γ. Spin–orbit coupling and zero-point motion are left out. Charged cells have Kumagai and Oba's correction, and vertical levels that of Gake et al., both in our own code, with the film's dielectric constants from perturbation theory in r²SCAN, at Γ in one to three of its cells.", "known_error": "In our tests, mostly on vacancies, H and main-group guests in oxides and nitrides, a site's thermodynamic level in HSE06 moved by 0.05 eV in VASP at the same structures (root mean square), by 0.2 in a cell four times as large, and by 0.2 with 60% more starts, which moved a mean of six sites by 0.1. Most hardly moved, and a few by 1 eV or more. Those starts moved HSE06's vertical levels by 0.4 eV, and formation energies in both HSE06 and r²SCAN by 0.2, apart from two sites in Si₃N₄. Where we compared them, HSE06's gaps of such cells lay from about 1.5 eV under measured ones (SiO₂ and AlN) to about 1 over (Nb₂O₅), so whether a level near an edge is in a real film's gap isn't settled.", "check_against_measurements": "In HSE06, eleven vertical levels in amorphous oxides were 0.9 eV from measured absorption, photoemission and detrapping energies (root mean square), which misses our bar of 0.6, though an absorption also has the attraction that these leave out. The error in a change was 1.2 eV, against 2.1 for predicting none. HSE06's thermodynamic levels in two silicate glasses failed against redox potentials in melts: under 80% of pairs were in order, and changes were worse than predicting none. A melt compensates each charge and these cells don't, and the errors follow the defect's charge, by about 1 eV for each unit.", "definitions": "A level is the Fermi level at which two relaxed charges are equal in energy, whatever barrier lies between them. A vertical level keeps the atoms of its first charge, and has no attraction between electron and hole. Each method's edges are its own highest filled and lowest empty levels of the same cell with nothing added. They can be tail states, and they and the film's own traps can lie on the miscoordinated atoms that a fast quench leaves. U is the level at which a charge gains an electron less that at which it loses one. A carrier counts as spread if under about half of it lies in a sphere of 15 atoms' volume. So small a cell can't hold a shallow, hydrogen-like state. A state with no unpaired electron is spin-restricted. Each method has its own state of each charge, which is the lowest that it found, except that one with a spread carrier has to be 0.7 eV lower to count. Charges that weren't tried can be lower, as the film itself can trap further carriers. A bond is any contact within 0.45 Å of the covalent radii's sum that no third atom bridges at over 80°. An atom's spin or share is that in its Voronoi cell.", "charges_tried": ["+2", "+1", "0"], "site": "2 of 6", "the_host_cells_atoms_by_number_of_bonds_in_r2scan": {"Hf": {"5": 3, "6": 8, "7": 5, "8": 2}, "O": {"2": 35, "3": 32, "4": 5}, "Si": {"4": 18}}, "structure_before_relaxing_made_from_the_r2scan_host": {"lattice_angstrom": [[11.216, -0.168, -0.146], [-0.168, 11.274, -0.493], [-0.139, -0.49, 11.715]], "positions_angstrom": {"Hf1": [1.93, 1.25, 8.39], "Hf2": [2.91, 9.06, 1.54], "Hf3": [10.09, 8.39, 4.92], "Hf4": [0.16, 4.84, 1.02], "Hf5": [9.53, 5.81, 10.0], "Hf6": [2.87, 10.13, 9.76], "Hf7": [6.29, 4.38, 2.33], "Hf8": [3.73, 6.86, 9.02], "Hf9": [10.75, 9.46, 1.72], "Hf10": [5.75, 0.67, 1.84], "Hf11": [1.45, 8.65, 7.02], "Hf12": [9.83, 2.53, 3.53], "Hf13": [9.43, 9.12, 8.58], "Hf14": [6.83, 5.53, 8.17], "Hf15": [1.08, 7.36, 10.75], "Hf16": [6.08, 7.21, 0.32], "Hf17": [0.97, 0.13, 5.03], "Hf18": [6.47, 8.53, 9.3], "O19": [9.74, 5.62, 2.14], "O20": [7.27, 0.01, 6.18], "O21": [1.06, 9.47, 5.3], "O22": [1.35, 10.7, 2.19], "O23": [5.61, 6.73, 10.04], "O24": [9.31, 8.12, 2.23], "O25": [11.22, 6.27, -0.28], "O26": [7.49, 9.39, 7.6], "O27": [4.58, 8.04, 1.12], "O28": [2.6, 1.83, 1.89], "O29": [9.45, 2.21, 8.17], "O30": [4.78, 4.81, 3.42], "O31": [7.71, 4.03, 3.76], "O32": [6.89, 4.81, 6.34], "O33": [3.09, 2.79, 7.92], "O34": [0.94, 1.02, 6.74], "O35": [7.64, 3.45, 0.33], "O36": [2.51, 5.75, 4.5], "O37": [10.19, -0.3, 8.95], "O38": [7.93, 9.89, 9.94], "O39": [8.47, 1.25, 4.09], "O40": [7.17, 4.47, 9.86], "O41": [9.7, 3.88, 11.03], "O42": [3.83, 0.64, 9.33], "O43": [7.16, 6.43, 2.04], "O44": [5.62, 9.14, 5.75], "O45": [0.48, 1.97, 9.48], "O46": [6.55, 2.37, 5.43], "O47": [9.89, 2.95, 1.48], "O48": [4.76, 4.96, 8.35], "O49": [11.25, 4.01, 7.08], "O50": [0.69, 6.78, 6.68], "O51": [2.0, 0.77, -0.49], "O52": [8.05, 7.11, 8.97], "O53": [5.71, 2.35, 10.27], "O54": [11.26, 1.35, 3.76], "O55": [1.95, -0.84, 8.53], "O56": [7.51, 0.28, 1.08], "O57": [3.42, 7.96, 6.87], "O58": [9.55, 10.2, 0.39], "O59": [0.28, 7.05, 3.86], "O60": [8.51, 6.8, -0.02], "O61": [8.97, 4.82, 8.13], "O62": [2.76, 0.8, 4.42], "O63": [4.92, 6.66, 5.15], "O64": [4.0, 4.26, 5.93], "O65": [10.4, 7.92, 9.88], "O66": [4.52, 8.95, 9.31], "O67": [2.79, 6.28, 10.58], "O68": [2.41, 8.95, 11.32], "O69": [0.91, 8.43, 1.08], "O70": [9.02, 3.35, 5.86], "O71": [3.8, 10.9, 1.83], "O72": [0.2, 5.91, 9.16], "O73": [5.77, 7.29, 7.58], "O74": [6.1, 0.27, 3.76], "O75": [1.98, 8.13, 9.0], "O76": [10.45, 9.96, 3.64], "O77": [1.57, 5.7, 2.08], "O78": [9.32, 1.36, 10.7], "O79": [4.89, 0.57, -0.14], "O80": [2.42, 5.34, 7.86], "O81": [9.3, 6.49, 4.73], "O82": [10.82, 4.25, 3.93], "O83": [3.54, 2.85, -0.38], "O84": [6.97, 9.04, -0.13], "O85": [8.25, 8.99, 5.14], "O86": [5.72, 2.57, 1.97], "O87": [-0.79, 8.85, 7.06], "O88": [5.74, 5.06, 0.31], "O89": [2.63, 7.98, 3.17], "O90": [1.11, 3.29, 0.37], "Si91": [7.08, 0.92, 4.85], "Si92": [2.23, 2.15, 0.32], "Si93": [10.29, 5.73, 3.76], "Si94": [9.19, 3.06, 0.0], "Si95": [7.47, 3.69, 5.36], "Si96": [4.91, 7.8, 6.26], "Si97": [8.21, -0.95, 0.35], "Si98": [8.7, 6.79, 1.59], "Si99": [3.6, 4.21, 7.48], "Si100": [6.42, 3.61, 10.97], "Si101": [4.05, 5.35, 4.75], "Si102": [7.13, 9.71, 6.02], "Si103": [10.17, 1.27, 9.29], "Si104": [1.81, 6.64, 3.36], "Si105": [4.61, 1.87, -1.09], "Si106": [2.7, 0.56, 2.85], "Si107": [0.77, 5.55, 7.69], "Si108": [9.69, 3.58, 7.34]}}, "gap_in_hse06_ev": 6.01, "gap_in_r2scan_ev": 4.84, "levels": [{"charges": "+2/+1", "above_valence_edge_in_hse06_ev": 1.18, "below_conduction_edge_in_hse06_ev": 4.83, "above_valence_edge_in_r2scan_ev": 0.13}, {"charges": "+1/0", "above_valence_edge_in_hse06_ev": 0.65, "below_conduction_edge_in_hse06_ev": 5.36, "above_valence_edge_in_r2scan_ev": 0.02}, {"charges": "+2/0", "above_valence_edge_in_hse06_ev": 0.91, "below_conduction_edge_in_hse06_ev": 5.1, "above_valence_edge_in_r2scan_ev": 0.07}], "vertical_levels": [{"from_charge": "+2", "to_charge": "+1", "above_valence_edge_in_hse06_ev": 5.32, "below_conduction_edge_in_hse06_ev": 0.69}, {"from_charge": "+1", "to_charge": "0", "above_valence_edge_in_hse06_ev": 2.42, "below_conduction_edge_in_hse06_ev": 3.59}], "u_by_charge_in_hse06_ev": {"+1": -0.53}, "states_in_hse06": [{"charge": "+2", "unpaired_electrons": 0, "carriers": "bound", "lowest_of_the_charges_tried_at_fermi_levels": "below 0.91 eV", "correction_included_in_hse06_ev": 0.64, "new_bonds_between_anions": ["O25–O69 at 1.45 Å"], "trapped_pairs": [{"what": "two holes, in a new bond", "mainly_on": [{"atom": "O25", "bonds": "O at 1.45, Hf at 2.18, Hf at 2.31, Hf at 2.49 Å"}, {"atom": "O69", "bonds": "O at 1.45, Hf at 2.14, Hf at 2.22 Å"}]}], "unpaired_electrons_tried_in_either_method": [0], "starts": {"HSE06": 2, "r²SCAN": 12}, "largest_force_ev_per_angstrom": 0.022, "relaxed_positions_of_atoms_that_moved_over_0.15_angstrom": {"Hf2": [3.16, 8.96, 1.48], "Hf4": [0.21, 4.72, 1.35], "Hf5": [9.47, 5.94, 9.96], "Hf15": [1.16, 7.29, 10.61], "Hf16": [6.19, 7.12, 0.22], "O22": [1.32, 10.47, 1.98], "O25": [11.2, 6.6, 0.16], "O27": [4.75, 7.97, 1.14], "O28": [2.62, 1.67, 1.9], "O41": [9.92, 4.09, 11.25], "O50": [0.65, 6.82, 6.87], "O62": [2.65, 0.57, 4.37], "O68": [2.28, 8.88, 11.39], "O69": [0.51, 7.99, 0.87], "O72": [0.24, 5.79, 9.34], "O78": [9.38, 1.57, 10.66], "O81": [9.39, 6.41, 4.81], "O82": [10.98, 4.27, 3.64], "O90": [1.13, 3.25, 0.54], "Si94": [9.29, 3.2, 0.02], "Si106": [2.62, 0.36, 2.8]}}, {"charge": "+1", "unpaired_electrons": 1, "carriers": "bound", "correction_included_in_hse06_ev": 0.17, "atoms_with_most_spin": [{"atom": "O67", "spin": 0.91, "bonds": "Hf at 2.15, Hf at 2.20 Å"}], "other_minima": [{"uncorrected_energy_over_this_in_hse06_ev": 0.05, "unpaired_electrons": 1}, {"uncorrected_energy_over_this_in_hse06_ev": 0.35, "unpaired_electrons": 1}], "unpaired_electrons_tried_in_either_method": [1], "starts": {"HSE06": 6, "r²SCAN": 7}, "largest_force_ev_per_angstrom": 0.034, "relaxed_positions_of_atoms_that_moved_over_0.15_angstrom": {"Hf8": [3.79, 6.97, 8.87], "O68": [2.54, 8.75, 11.24]}}, {"charge": "0", "unpaired_electrons": 0, "lowest_of_the_charges_tried_at_fermi_levels": "above 0.91 eV", "unpaired_electrons_tried_in_either_method": [0], "starts": {"HSE06": 2, "r²SCAN": 3}, "largest_force_ev_per_angstrom": 0.021}]}